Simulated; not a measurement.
{"formula": "La2Ni4AlP3", "space_group": "P-4m2", "property": "electric field gradients and quadrupole couplings", "method": {"name": "r²SCAN", "program": "our DFT code", "known_error": "In our tests on 74 crystals, 83 quadrupole couplings of various elements lay typically 10% from the measured ones, and within 25% four times in five, though small ones can be far off."}, "notes": ["The gradients are for atoms at rest. Vzz is the tensor's principal value of largest size. A coupling is the size of eQVzz/h, for the isotope's tabulated quadrupole moment Q (Stone, IAEA, INDC(NDS)-0833, 2021). A site's number counts its element's sites in the structure's order."], "caution": "Some of these results are doubtful; see the notes after them.", "structure": {"cell": {"a": 4.021, "c": 9.665}, "sites": [["La", "2g", 0, 0.5, 0.2418], ["Ni", "1a", 0, 0, 0], ["Ni", "1b", 0.5, 0.5, 0], ["Ni", "2g", 0, 0.5, 0.6295], ["Al", "1c", 0.5, 0.5, 0.5], ["P", "1d", 0, 0, 0.5], ["P", "2g", 0, 0.5, 0.8745]], "relaxed_in": "r²SCAN", "starting_structure": "a calculated one from the Alexandria database"}, "values": {"sites": {"La": {"Vzz_1e21_V_per_m2": -7.57, "asymmetry": 0.61, "isotope": "139La", "quadrupole_coupling_size_MHz": 37.7, "highest_NQR_line_MHz": 7.76}, "Ni1": {"Vzz_1e21_V_per_m2": 1.63, "asymmetry": 0.0, "isotope": "61Ni", "quadrupole_coupling_size_MHz": 6.4, "highest_NQR_line_MHz": 3.2}, "Ni2": {"Vzz_1e21_V_per_m2": -0.02}, "Ni3": {"Vzz_1e21_V_per_m2": -1.84, "asymmetry": 0.66, "isotope": "61Ni", "quadrupole_coupling_size_MHz": 7.2, "highest_NQR_line_MHz": 3.86}, "Al": {"Vzz_1e21_V_per_m2": -3.41, "asymmetry": 0.0, "Vzz_axis": "along c", "isotope": "27Al", "quadrupole_coupling_size_MHz": 12.1, "highest_NQR_line_MHz": 3.62}, "P1": {"Vzz_1e21_V_per_m2": -4.79, "asymmetry": 0.0}, "P2": {"Vzz_1e21_V_per_m2": 1.74, "asymmetry": 0.54}}}, "ground_state": {"method": "r²SCAN", "program": "our DFT code", "energy_above_hull_meV_per_atom": 101, "magnetic_order": "none"}, "notes_on_the_results": {"notes": ["By Löwdin's projections, Al's p orbital along the axis of Vzz holds 0.92 electrons, and the two across it 0.67 each on average. These counts move charge from anions to cations, so they compare only between sites with like neighbours, and to about 0.03 electron. In our tests such counts followed large changes of a gradient, but not always those of about 10%.", "The gradient at Ni1, Ni2 and Ni3 is less sure than the known error says. In our repeats of gradients over 0.3 × 10²¹ V/m² that passed our other checks, our DFT code's and VASP's sizes differed by over a quarter at 17 of 48 sites of Ni and 12 of 44 of Ir, against 4% of all others.", "At La, Ni1, Ni2, Ni3, P1 and P2, a coarser mesh of k-points may change the gradient by up to a quarter, or by 0.04 × 10²¹ V/m² where it is small.", "At Ni2 the asymmetry comes out as 0.00, and 61Ni's coupling and highest NQR line as 0.081 and 0.04 MHz. Only Vzz is given as a value, and it shows only that the gradient is near zero, since in a metal so small a one may be mostly the k-mesh's noise."]}, "run_times": {"this_property": ["Our DFT code, r²SCAN single point with electric field gradients (10 atoms, 2,400 k-points): 28 s on 16 vCPUs (AMD EPYC).", "Our DFT code, r²SCAN single point with electric field gradients (10 atoms, 1,210 k-points): 63 s on 4 vCPUs (AMD EPYC).", "Our DFT code, r²SCAN single point (10 atoms, 576 k-points): 44 s on 4 vCPUs (AMD EPYC).", "Together these used 15 vCPU-minutes."]}}